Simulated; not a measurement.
{"material": "InP/Ge₀.₈₇₅Sn₀.₁₂₅ on InP(110)", "family": "junctions between semiconductors of different families", "design": {"substrate": "InP", "face": "110", "first": "InP", "second": "Ge0.875Sn0.125"}, "method": "VASP, version 6.6.1. Each layer is strained to the substrate's lattice and relaxed in r²SCAN+rVV10, an alloy as one quasirandom cell of 32 atoms. Its band edges are HSE06's, plus the shift that spin–orbit coupling gives the valence edge at Γ in r²SCAN. An alloy's conduction edge is the centre of its lowest valley, by our own unfolding of the cell's states. A cubic alloy's valence edge comes from the centre of its cell's three top levels, which our own code splits again by the standard three-band formula, with the parent crystals' calculated splitting under that strain and the cell's own strength of spin–orbit coupling. A superlattice of the two, of 24 to 128 atoms and relaxed in r²SCAN, lines them up by the electrostatic potential at its inner atoms. Our own optimiser moves the atoms, and a step whose electrons don't converge is discarded and repeated with another algorithm.", "check_against_measurements": {"summary": "Against 14 measured junctions between families, the barrier for holes missed by 0.38 eV on average and by up to 0.75. Ten have germanium or its tin alloy as one side, six of them from one laboratory, and all ten steps came out too large in size. Only two join a III–V to a II–VI, and both came out about 0.2 eV too small. The other two, with silicon and copper chloride, came out 0.6 eV too small, and silicon-rich layers were left out of these rules after that was seen. Ten were measured on (001), where the offset depends on the interface's make-up, and all were calculated on (110). Barriers for electrons missed by 0.34 on average, their changes were no better than predicting none, and the gaps weren't scored.", "properties": {"barrier for holes": {"bar": "missed, with values 0.38 eV off on average against a bar of 0.34, though its error in a change is 0.17 where predicting no change has 0.49", "least_change_taken_as_resolved": "0.65 eV"}}, "failed": {"barrier for electrons": "an error in a change of 0.34 eV, against a bar of 0.17 and 0.33 for predicting no change"}}, "no_result": "In HSE06 the s-like conduction state of Ge₀.₈₇₅Sn₀.₁₂₅ lies below the top of its valence band, even without spin–orbit coupling, so it has no ordinary band edges.", "run_times": ["r²SCAN+rVV10 relaxation of a strained layer in VASP, 2 runs (4 to 32 atoms): 53 to 2,106 s each on 16 vCPUs (Intel Xeon).", "r²SCAN and HSE06 levels of a strained layer in VASP, 2 runs (4 to 32 atoms): 90 to 5,863 s each on 16 vCPUs (AMD EPYC, Intel Xeon).", "r²SCAN levels of a strained layer, without and with spin–orbit coupling, in VASP, 2 runs (4 to 32 atoms): 52 to 1,452 s each on 16 vCPUs (AMD EPYC, Intel Xeon).", "r²SCAN relaxation of the superlattice in VASP (128 atoms): 4,335 s on 60 vCPUs (AMD EPYC)."]}